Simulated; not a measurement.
{"formula": "SrCu3", "space_group": "P6_3/mmc", "property": "Bader charges", "method": {"name": "r²SCAN, with Bader's analysis of the density", "program": "our DFT code", "known_error": "In our tests on over 100 crystals, our DFT code's and VASP's mean charges of an element differed by 0.01 e in the median, and by about 0.3 e at most, in perchlorates, where our DFT code's match a calculation with all the electrons."}, "notes": ["Sites are numbered by element in the order of the structure's list, and are given only where an element's atoms differ by 0.05 e or more.", "A Bader charge is not an oxidation state: in a salt it's usually smaller, and in an alloy it also counts how the atoms share the space.", "Our own script averages the atoms' charges, and gives any maximum of the density on a bond between two like atoms of a non-metal or metalloid to those atoms.", "Electrons between the atoms, as in an electride, count as an atom's unless the density has a maximum there."], "values": {"mean_charges_e": {"Sr": 1.35, "Cu": -0.45}, "charges_of_unlike_sites_e": {"Cu1": -0.39, "Cu2": -0.48}, "mean_basin_volumes_Å3": {"Sr": 21.2, "Cu": 19.3}}, "structure": {"cell": {"a": 4.174, "c": 10.461}, "sites": [["Sr", "2c", "1/3", "2/3", 0.25], ["Cu", "2a", 0, 0, 0], ["Cu", "4f", "1/3", "2/3", 0.535]], "relaxed_in": "r²SCAN", "starting_structure": "a calculated one from the Alexandria database"}, "ground_state": {"method": "r²SCAN", "program": "our DFT code", "energy_above_hull_meV_per_atom": 0, "magnetic_order": "none"}, "run_times": {"this_property": ["Our DFT code, r²SCAN single point with Bader charges (8 atoms, 720 k-points): 17 s on 4 vCPUs (AMD EPYC)."]}}